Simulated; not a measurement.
{"formula": "SrCaZn", "space_group": "P4/nmm", "property": "relaxed structure and formation energy", "method": {"name": "r²SCAN", "program": "dft", "known_error": "On layered and molecular crystals in our tests, it missed measured formation enthalpies by 0.09 eV per atom on average, and without dispersion forces made volumes 4% too large. Its competing phases and elements may have used any of our builds. Put on one zero, their energies agreed within 0.13 meV per atom in nine of ten, but about one magnetic run in fifty ended in another state."}, "notes": ["A learned potential took the relaxation's first steps, and DFT finished it. No distortion of lower symmetry was looked for, except any that an order of spins or orbitals brings, so the crystal may be unstable against one.", "The states at the Fermi level are averaged over about 0.1 eV."], "caution": "Some of these results are doubtful; see the notes after them.", "values": {"formation_energy_eV_per_atom": null, "cohesive_energy_eV_per_atom": 1.93, "band_gap_eV": 0.0, "states_at_fermi_level_per_eV_per_atom": 0.59, "unenhanced_sommerfeld_coefficient_mJ_per_K2_per_mol_of_atoms": 1.38, "density_g_per_cm3": 3.17, "volume_Å3_per_atom": 33.75, "magnetic_order": "antiferromagnetic", "kind_of_order_is_decided_in_this_method": true, "net_moment_μB_per_formula_unit": 0.0, "dimensions_of_bonding": 2, "is_polar": false, "nearest_neighbours_Å": {"Ca–Zn": 3.17, "Sr–Zn": 3.36}, "neighbours": {"Sr": "4 Zn at 3.36 Å, 1 Ca at 3.61 Å and 4 Sr at 3.84 Å", "Ca": "4 Zn at 3.17 Å, 1 Sr at 3.61 Å and 8 Ca (4 at 3.84 and 4 at 3.99 Å)", "Zn": "4 Ca at 3.17 Å and 4 Sr at 3.36 Å"}, "shortest_distances_of_other_pairs_Å": {"Zn–Zn": 3.84}, "energy_above_hull_meV_per_atom": null}, "structure": {"origin_choice": 2, "cell": {"a": 3.845, "c": 13.7}, "sites": [["Sr", "2c", 0.25, 0.25, 0.1299], ["Ca", "2c", 0.25, 0.25, 0.3933], ["Zn", "2c", 0.25, 0.25, 0.7262]], "relaxed_in": "r²SCAN", "before_relaxation": {"source": "a calculated one from the Open Quantum Materials Database", "space_group": "P4/nmm", "origin_choice": 2, "cell": {"a": 3.844, "c": 13.409}, "sites": [["Sr", "2c", 0.25, 0.25, 0.1242], ["Ca", "2c", 0.25, 0.25, 0.3956], ["Zn", "2c", 0.25, 0.25, 0.7283]]}}, "notes_on_the_results": {"notes": ["The energy above the hull has no value, since the competing phases weren't searched for spins that no one atom holds, which could lower them too. Nor were the elements, so the formation energy, which such spins could change by much of its size, has no value either.", "The strongest bonds, judged by their lengths, form layers, and the shortest contact between those is Sr–Sr at 4.48 Å.", "The spin density's absolute value adds up to 0.43 μB per formula unit, and the moments within atomic spheres, without their signs, to 0.04. Before it's relaxed, this state lies 2.7 meV per atom below the one without spin, and 2.6 on a finer k-mesh. DFT often gives a metal weak moments that the real one lacks, so this one's may not be real.", "The Sr–Sr contact of 4.48 Å isn't counted as a bond, but is at most 5% longer than the bonds in Sr metal, so the crystal's bonding may well be three-dimensional after all."]}, "run_times": {"relaxation_and_ground_state": ["The learned potential PET-MAD, first guess at the structure, which DFT may not use (6 atoms): 14 s on 4 vCPUs (Intel Xeon).", "r²SCAN single point, 4 runs (6 atoms): from 5 s (243 k-points, light settings) to 9 s (50 k-points, spin-polarised) on 4 vCPUs, summing to 28 s.", "r²SCAN relaxation, 3 runs (6 atoms): from 12 s (486 k-points, 5 steps) to 1.9 min (196 k-points, spin-polarised, 6 steps) on 4 vCPUs, summing to 2.9 min.", "r²SCAN single point, 27 runs: from 10 s (6 atoms, 486 k-points) to 8.4 min (6 atoms, 1,152 k-points, spin-polarised) on 4 vCPUs (Intel Xeon), summing to 29 min.", "r²SCAN relaxation (6 atoms, 486 k-points, spin-polarised, 4 steps): 3.5 min on 4 vCPUs (Intel Xeon).", "r²SCAN single point with band energies (6 atoms, 486 k-points, bands at 130 k-points, spin-polarised): 2.5 min on 4 vCPUs (Intel Xeon).", "Together these used 2.6 vCPU-hours."]}}